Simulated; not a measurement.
{"formula": "ScPd6In5", "space_group": "Cmmm", "property": "relaxed structure and formation energy", "method": {"name": "r²SCAN", "program": "dft", "known_error": "On alloys and other crystals with few anions or none in our tests, it missed measured formation enthalpies by 0.05 eV per atom and volumes by 1.5% on average. Its competing phases and elements may have used any of our builds. Put on one zero, their energies agreed within 0.13 meV per atom in nine of ten, but about one magnetic run in fifty ended in another state."}, "notes": ["A learned potential took the relaxation's first steps, and DFT finished it. No distortion of lower symmetry was looked for, except any that an order of spins or orbitals brings, so the crystal may be unstable against one.", "The hull is built from a list of measured and predicted phases of these elements, in the same method. Most of those were relaxed by a learned potential and then loosely by DFT, which in a few left the potential's cell as it was.", "In our tests the cohesive energies of 22 transition metals missed by 0.4 eV per atom on average, and a compound carries its elements' errors in proportion.", "The states at the Fermi level are averaged over about 0.1 eV.", "A label such as Pd1 counts that element's sites, in the structure's order.", "The formation energy is relative to hcp Sc (ferromagnetic in r²SCAN, unlike the real metal; the moments lower that metal by about 40 meV per Sc atom), fcc Pd (ferromagnetic in r²SCAN, unlike the real metal; the moments lower that metal by about 10 meV per Pd atom) and tetragonal In.", "Our list of phases has no other structure of this formula, so none was compared."], "structure": {"cell": {"a": 4.622, "b": 13.805, "c": 6.56}, "sites": [["Sc", "2a", 0, 0, 0], ["Pd", "4l", 0, 0.5, 0.2492], ["Pd", "8n", 0, 0.1669, 0.2492], ["In", "2d", 0, 0, 0.5], ["In", "4i", 0, 0.3355, 0], ["In", "4j", 0, 0.3351, 0.5]], "relaxed_in": "r²SCAN", "before_relaxation": {"source": "a calculated one from the Alexandria database", "space_group": "Cmmm", "cell": {"a": 4.639, "b": 13.805, "c": 6.709}, "sites": [["Sc", "2a", 0, 0, 0], ["Pd", "4l", 0, 0.5, 0.2479], ["Pd", "8n", 0, 0.1663, 0.2493], ["In", "2d", 0, 0, 0.5], ["In", "4i", 0, 0.3351, 0], ["In", "4j", 0, 0.3352, 0.5]]}}, "values": {"formation_energy_eV_per_atom": -0.674, "energy_above_hull_meV_per_atom": 4, "cohesive_energy_eV_per_atom": 4.06, "band_gap_eV": 0.0, "states_at_fermi_level_per_eV_per_atom": 0.33, "unenhanced_sommerfeld_coefficient_mJ_per_K2_per_mol_of_atoms": 0.78, "density_g_per_cm3": 9.98, "volume_Å3_per_atom": 17.44, "magnetic_order": "none", "dimensions_of_bonding": 3, "is_polar": false, "nearest_neighbours_Å": {"Pd–In": 2.8, "Sc–Pd": 2.82}, "neighbours": {"Sc": "8 Pd (4 at 2.82 and 4 at 2.83 Å) and 6 In (4 at 3.24 and 2 at 3.28 Å)", "Pd1": "6 In (2 at 2.80, 2 at 2.81 and 2 at 2.84 Å), 2 Sc at 2.83 Å and 6 Pd (4 at 3.26, 1 at 3.27 and 1 at 3.29 Å)", "Pd2": "1 Sc at 2.82 Å, 7 In (3 at 2.83, 3 at 2.84 and 1 at 2.85 Å) and 6 Pd (4 at 3.26, 1 at 3.27 and 1 at 3.29 Å)", "In1": "8 Pd (4 at 2.83 and 4 at 2.84 Å), 4 In at 3.24 Å and 2 Sc at 3.28 Å", "In2": "8 Pd (2 at 2.80, 4 at 2.83 and 2 at 2.84 Å), 2 Sc at 3.24 Å and 4 In (2 at 3.28 and 2 at 3.30 Å)", "In3": "8 Pd (2 at 2.81, 4 at 2.84 and 2 at 2.85 Å) and 6 In (2 at 3.24, 2 at 3.28 and 2 at 3.30 Å)"}, "lowest_mixture_of_other_formulas": [{"formula": "ScPd4In3", "space_group": "I4/mmm", "share_of_atoms": 0.667, "formation_energy_eV_per_atom": -0.732, "structure_is_from": "Alexandria"}, {"formula": "Pd13In9", "space_group": "P-3m1", "share_of_atoms": 0.175, "formation_energy_eV_per_atom": -0.588, "structure_is_by_analogy": true}, {"formula": "Pd2In3", "space_group": "P-3m1", "share_of_atoms": 0.159, "formation_energy_eV_per_atom": -0.556, "structure_is_from": "the Materials Project"}], "energy_above_that_mixture_meV_per_atom": 4}, "notes_on_the_results": {"notes": ["The relaxed crystal is itself among the listed phases, one from Alexandria.", "No lower state came from starting with parallel spins."]}, "run_times": {"relaxation_and_ground_state": ["The learned potential PET-MAD, first guess at the structure, which DFT may not use (12 atoms): 16 s on 4 vCPUs (AMD EPYC).", "r²SCAN single point, 4 runs (12 atoms): from 12 s (160 k-points, light settings) to 20 s (160 k-points, spin-polarised, light settings) on 4 vCPUs (AMD EPYC), summing to 68 s.", "r²SCAN single point (12 atoms, 432 k-points): 12 s on 16 vCPUs (AMD EPYC).", "r²SCAN relaxation, 2 runs (12 atoms): 12 s (200 k-points, 6 steps) and 19 s (432 k-points, 5 steps) on 16 vCPUs (AMD EPYC).", "r²SCAN single point with band energies (12 atoms, 192 k-points, bands at 188 k-points): 12 s on 16 vCPUs (AMD EPYC).", "Together these used 20 vCPU-minutes."]}}